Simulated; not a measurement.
{"material": "amorphous SiO₂/largely crystalline HfO₂ with an oxide layer of 75% Ti and 25% Ta", "family": "dipole layers between amorphous silica and largely crystalline hafnia", "design": {"dopant": "Ti", "codopant": "Ta", "share": 25}, "added_cations_1e14_per_cm2": {"Ta": 1.81, "Ti": 5.44}, "method": "Learned potentials made this structure. NEP89 quenched the two films, and PET-MAD relaxed them, and then, with every mass set to 25 u, melted the middle of the stack at 5000 K, held it at 3200 K for 4.5 ps, cooled it to 1400 K in 9 ps and then to 100 K, and relaxed it. r²SCAN at 500 eV (PAW, Γ point, dipole correction) then relaxed it for up to 12 steps, towards 0.12 eV/Å. Atoms tagged 0 stayed where the potentials put them, and those tagged 2 moved as one body. The undoped stacks' and crystalline oxides' values were calculated beforehand in the DFT code, with the same PAW files. A threshold shift is the vacuum step of a blank, which is the same stack with a layer of HfO₂, less this stack's.", "check_against_measurements": "This method missed its check: for six elements, differences between mean shifts were 0.32 V off, where 0.25 was allowed and predicting no change gives 0.44. That supports a large change's direction, and not its size. The other quantities are unchecked. Measured with Ti alone, in other stacks: about +0.25 V for 1 nm of its oxide (Maeng et al., Applied Physics Letters 96, 082905, 2010).", "limits": "There is no silicon channel, gate metal or fixed charge, and the layer was put at the interface by hand. The potentials have no explicit long-range electrostatics. PET-MAD's energies favour large dipoles more than r²SCAN's do, so it probably exaggerates differences between layers. The slab's free faces can set its gap. The melt's height is fixed by an assumed volume for each oxide, which the added thickness mostly repeats.", "note": "This is one small glass. Its step scatters from glass to glass by 0.6 to 1.2 V, depending on the layer, so only the mean of many is a prediction. A state's shares are as the DFT code divides it among the atoms, and another division would give other shares.", "zero_of_the_shifts": "The blank only adds HfO₂ to HfO₂, which should shift nothing, yet its vacuum step lies 0.26 ± 0.05 V from that of the stack with no layer, for an unknown cause. So the zero of these shifts is unsure by about that much, and those from the blank were mostly more negative than the measured ones.", "threshold_shift_of_all_cells_V": {"mean": -0.002, "standard_error": 0.066, "cells": 128, "mean_from_the_stack_with_no_layer": 0.263}, "r2SCAN": {"vacuum_step_hafnia_less_silica_eV": -1.345, "slab_gap_eV": 2.775, "highest_filled_state_shares": {"O": 0.93, "Si": 0.03, "Hf": 0.01, "Ti": 0.03, "Ta": 0.0}, "lowest_empty_state_shares": {"O": 0.2, "Si": 0.0, "Hf": 0.02, "Ti": 0.74, "Ta": 0.04}, "threshold_shift_V": 0.006, "largest_force_left_eV_per_angstrom": 0.099, "dopants": {"Ta": {"effective_coordination_number": 4.46, "oxygen_bond_angstrom": 1.915, "share_of_its_oxygens_on_Si": 0.18, "share_of_its_oxygens_on_Hf": 0.64}, "Ti": {"effective_coordination_number": 4.33, "oxygen_bond_angstrom": 1.863, "share_of_its_oxygens_on_Si": 0.36, "share_of_its_oxygens_on_Hf": 0.45}}, "Si_O_Si_bridges": 42, "oxygens_on_one_Si": 14, "O_O_bonds": 0}, "structure_from_the_learned_potentials": {"cell_angstrom": [10.5, 10.5, 29.0], "elements": "O Si O O O O Si O O O Si O O O Si O O Si O Si O Si O O O Si O Si Si O Si Si O O O O Si O O O O O Si O O O O O Si Si Si Si O O O O O O O O Si O O Si Si Si O O Si O Si O Hf O O O Hf Hf Hf O O O Hf Hf O O O Hf Hf O O Hf O O O O Hf O O Hf Hf Hf O O O O O O Hf O Hf O O O O O Hf O Hf Hf O Hf O Hf O O O O O O Hf O Hf O O O O O Hf Hf O O O O Ti Ti Ti O O Ti O Ta O O Ti O O O O O Ta O O O O O O Ti O", "tags": "1010111101100101101110101000101111011100001000010010101001000001011011002222222111221221121211111221122211222111212121212121212122112212121112111111111111111111111111111", "positions_angstrom": [[6.271, 3.653, 13.26], [9.276, 6.598, 8.733], [3.439, 0.688, 10.945], [2.996, 5.014, 5.016], [7.174, 1.685, 11.393], [9.986, 8.489, 11.514], [9.586, 4.505, 12.072], [0.896, 10.399, 10.327], [1.563, 6.036, 6.747], [8.71, 6.503, 10.245], [2.043, 1.065, 10.203], [9.256, 2.443, 7.3], [2.486, 1.594, 8.74], [10.17, 0.481, 12.612], [8.118, 1.306, 7.189], [8.682, 10.408, 10.387], [4.24, 5.089, 12.385], [5.619, 5.34, 8.287], [3.32, 8.838, 16.161], [4.32, 9.947, 10.326], [8.123, 4.048, 11.492], [3.418, 9.474, 7.27], [4.303, 4.053, 14.961], [8.483, 7.932, 8.214], [7.637, 7.235, 15.774], [4.455, 5.193, 5.718], [5.246, 6.572, 5.356], [1.819, 4.564, 6.083], [5.999, 0.148, 15.739], [4.248, 5.209, 7.376], [3.786, 4.608, 16.466], [1.29, 3.774, 10.089], [0.081, 5.196, 17.939], [0.209, 4.65, 10.902], [0.328, 7.123, 8.679], [6.895, 10.04, 14.522], [10.05, 10.095, 11.22], [2.826, 4.359, 10.19], [0.644, 3.569, 8.587], [4.739, 2.2, 7.433], [10.146, 8.079, 6.305], [4.772, 8.794, 6.694], [8.923, 7.257, 11.678], [6.522, 4.073, 7.768], [7.016, 1.912, 6.155], [3.622, 9.763, 8.872], [6.17, 6.789, 7.814], [5.916, 10.231, 10.207], [5.922, 2.996, 6.676], [5.887, 7.631, 6.441], [7.258, 0.661, 10.13], [8.675, 8.676, 6.789], [0.801, 9.342, 15.924], [8.685, 10.321, 6.838], [1.337, 2.355, 10.882], [0.257, 4.085, 5.98], [2.465, 3.141, 6.604], [9.48, 6.041, 12.652], [2.119, 8.528, 7.123], [7.323, 1.287, 8.604], [10.026, 3.853, 7.433], [3.101, 0.407, 6.537], [5.366, 3.873, 5.416], [4.319, 4.586, 10.838], [0.922, 7.451, 7.186], [6.742, 3.2, 11.765], [5.388, 3.345, 10.849], [9.201, 5.213, 7.834], [5.141, 4.765, 13.77], [5.144, 5.556, 9.81], [3.167, 1.871, 7.285], [7.318, 8.254, 5.951], [9.704, 2.405, 22.455], [8.349, 9.408, 23.915], [3.098, 5.904, 23.925], [8.348, 5.904, 23.917], [9.716, 5.903, 22.448], [7.047, 4.152, 23.554], [9.716, 9.406, 22.446], [9.574, 5.902, 20.376], [10.182, 2.744, 17.345], [4.374, 0.522, 18.333], [1.802, 7.654, 23.555], [7.053, 7.655, 23.546], [1.598, 7.495, 18.052], [8.29, 0.668, 21.965], [5.899, 2.406, 23.983], [1.613, 2.518, 17.13], [8.604, 7.56, 19.775], [3.04, 4.147, 21.974], [1.97, 0.528, 17.604], [1.794, 0.656, 23.562], [7.702, 2.574, 18.468], [5.9, 9.31, 16.734], [6.659, 7.887, 19.575], [4.743, 8.39, 14.051], [5.551, 9.372, 18.75], [0.646, 2.405, 23.984], [5.569, 4.152, 22.17], [5.613, 2.2, 18.454], [3.405, 4.164, 19.777], [4.464, 5.905, 22.452], [0.32, 4.152, 22.172], [5.908, 5.91, 23.975], [6.63, 1.465, 16.532], [9.741, 2.5, 20.322], [3.053, 7.657, 21.971], [5.568, 0.659, 22.17], [4.452, 2.406, 22.462], [1.672, 9.389, 19.665], [2.948, 0.499, 19.74], [4.146, 9.392, 20.292], [5.91, 9.403, 23.976], [0.072, 6.599, 15.782], [5.579, 7.656, 22.158], [9.536, 0.306, 18.081], [7.047, 0.657, 23.554], [6.683, 0.458, 19.394], [4.464, 9.406, 22.454], [0.406, 9.366, 17.986], [3.09, 2.408, 23.943], [5.752, 6.026, 18.737], [8.291, 4.146, 21.966], [0.176, 4.326, 19.737], [0.657, 5.908, 23.979], [2.559, 10.135, 13.733], [3.098, 9.408, 23.926], [4.191, 2.23, 20.234], [0.32, 0.659, 22.171], [3.039, 0.668, 21.976], [4.788, 7.36, 15.842], [9.265, 8.581, 14.179], [1.795, 4.152, 23.561], [8.34, 2.406, 23.934], [4.427, 7.636, 18.283], [0.331, 7.655, 22.162], [7.557, 7.811, 12.384], [8.304, 7.657, 21.961], [8.626, 0.888, 19.721], [2.791, 7.402, 19.707], [9.353, 9.422, 20.272], [0.656, 9.402, 23.978], [4.341, 6.042, 20.344], [7.773, 6.006, 18.372], [0.418, 8.028, 14.661], [7.495, 8.314, 14.154], [1.479, 5.976, 16.973], [1.772, 5.572, 20.177], [5.5, 4.1, 19.226], [3.317, 8.597, 13.031], [1.775, 2.951, 19.216], [2.7, 10.428, 15.585], [1.341, 1.595, 15.211], [3.965, 3.065, 17.37], [10.391, 1.765, 13.908], [2.047, 4.212, 16.223], [10.125, 3.413, 13.169], [3.127, 5.288, 18.092], [8.308, 4.43, 16.233], [9.435, 7.905, 17.944], [8.452, 2.652, 16.67], [3.159, 6.238, 15.862], [3.964, 8.714, 11.32], [5.304, 5.502, 16.87], [5.701, 6.158, 14.342], [1.776, 7.65, 13.529], [4.468, 0.642, 15.429], [8.746, 6.267, 16.822], [9.011, 1.736, 15.056]]}, "structure_after_r2SCAN": {"cell_angstrom": [10.5, 10.5, 29.0], "elements": "O Si O O O O Si O O O Si O O O Si O O Si O Si O Si O O O Si O Si Si O Si Si O O O O Si O O O O O Si O O O O O Si Si Si Si O O O O O O O O Si O O Si Si Si O O Si O Si O Hf O O O Hf Hf Hf O O O Hf Hf O O O Hf Hf O O Hf O O O O Hf O O Hf Hf Hf O O O O O O Hf O Hf O O O O O Hf O Hf Hf O Hf O Hf O O O O O O Hf O Hf O O O O O Hf Hf O O O O Ti Ti Ti O O Ti O Ta O O Ti O O O O O Ta O O O O O O Ti O", "tags": "1010111101100101101110101000101111011100001000010010101001000001011011002222222111221221121211111221122211222111212121212121212122112212121112111111111111111111111111111", "positions_angstrom": [[6.315, 3.465, 13.128], [9.276, 6.598, 8.733], [3.44, 0.587, 10.952], [2.996, 5.014, 5.016], [7.264, 1.542, 11.354], [9.966, 8.344, 11.391], [9.625, 4.4, 12.026], [0.924, 10.276, 10.21], [1.563, 6.036, 6.747], [8.676, 6.369, 10.196], [2.06, 0.964, 10.17], [9.256, 2.443, 7.3], [2.486, 1.594, 8.74], [10.151, 0.312, 12.434], [8.118, 1.306, 7.189], [8.7, 10.266, 10.219], [4.205, 4.826, 12.27], [5.619, 5.34, 8.287], [3.225, 8.544, 15.982], [4.341, 9.87, 10.308], [8.193, 3.928, 11.386], [3.418, 9.474, 7.27], [4.236, 3.698, 14.719], [8.483, 7.932, 8.214], [7.61, 6.919, 15.507], [4.455, 5.193, 5.718], [5.246, 6.572, 5.356], [1.819, 4.564, 6.083], [5.88, -0.136, 15.418], [4.248, 5.209, 7.376], [3.674, 4.263, 16.186], [1.323, 3.668, 10.07], [-0.046, 4.872, 17.577], [0.311, 4.584, 10.932], [0.328, 7.123, 8.679], [6.768, 9.827, 14.177], [10.055, 9.941, 11.053], [2.88, 4.179, 10.073], [0.644, 3.569, 8.587], [4.739, 2.2, 7.433], [10.146, 8.079, 6.305], [4.772, 8.794, 6.694], [8.883, 7.136, 11.605], [6.522, 4.073, 7.768], [7.016, 1.912, 6.155], [3.622, 9.763, 8.872], [6.17, 6.789, 7.814], [5.933, 10.149, 10.172], [5.922, 2.996, 6.676], [5.887, 7.631, 6.441], [7.285, 0.554, 10.071], [8.675, 8.676, 6.789], [0.738, 8.958, 15.616], [8.685, 10.321, 6.838], [1.325, 2.24, 10.861], [0.257, 4.085, 5.98], [2.465, 3.141, 6.604], [9.461, 5.944, 12.602], [2.119, 8.528, 7.123], [7.323, 1.287, 8.604], [10.026, 3.853, 7.433], [3.101, 0.407, 6.537], [5.366, 3.873, 5.416], [4.36, 4.402, 10.725], [0.922, 7.451, 7.186], [6.821, 3.065, 11.642], [5.493, 3.215, 10.686], [9.201, 5.213, 7.834], [5.116, 4.487, 13.617], [5.148, 5.499, 9.81], [3.167, 1.871, 7.285], [7.318, 8.254, 5.951], [9.604, 2.003, 22.084], [8.249, 9.007, 23.544], [2.998, 5.503, 23.554], [8.248, 5.503, 23.545], [9.616, 5.502, 22.077], [6.947, 3.751, 23.183], [9.616, 9.004, 22.075], [9.482, 5.51, 20.013], [10.096, 2.424, 17.111], [4.276, 0.14, 17.974], [1.702, 7.253, 23.184], [6.954, 7.254, 23.175], [1.515, 7.114, 17.686], [8.19, 0.267, 21.594], [5.799, 2.005, 23.612], [1.532, 2.173, 16.846], [8.521, 7.176, 19.428], [2.94, 3.746, 21.603], [1.85, 0.18, 17.314], [1.694, 0.255, 23.191], [7.613, 2.214, 18.184], [5.846, 9.005, 16.388], [6.588, 7.529, 19.221], [4.58, 8.071, 13.841], [5.467, 9.003, 18.412], [0.546, 2.003, 23.613], [5.469, 3.751, 21.799], [5.521, 1.816, 18.143], [3.31, 3.769, 19.42], [4.364, 5.504, 22.081], [0.22, 3.751, 21.801], [5.808, 5.508, 23.604], [6.507, 1.168, 16.221], [9.662, 2.09, 19.963], [2.953, 7.256, 21.599], [5.468, 0.257, 21.799], [4.352, 2.005, 22.09], [1.596, 8.98, 19.318], [2.855, 0.101, 19.384], [4.066, 9.0, 19.929], [5.81, 9.002, 23.605], [-0.03, 6.253, 15.42], [5.479, 7.255, 21.787], [9.429, -0.073, 17.707], [6.947, 0.256, 23.182], [6.594, 0.078, 19.044], [4.364, 9.005, 22.083], [0.312, 8.983, 17.662], [2.99, 2.006, 23.572], [5.705, 5.634, 18.428], [8.191, 3.744, 21.595], [0.056, 3.937, 19.361], [0.557, 5.507, 23.608], [2.396, 9.768, 13.469], [2.998, 9.006, 23.555], [4.104, 1.828, 19.885], [0.22, 0.258, 21.8], [2.939, 0.267, 21.604], [4.66, 7.042, 15.617], [9.189, 8.442, 13.963], [1.696, 3.75, 23.19], [8.241, 2.005, 23.563], [4.386, 7.247, 17.912], [0.231, 7.254, 21.79], [7.466, 7.626, 12.221], [8.204, 7.256, 21.59], [8.542, 0.495, 19.363], [2.695, 6.99, 19.333], [9.289, 9.034, 19.896], [0.556, 9.001, 23.606], [4.25, 5.656, 19.978], [7.71, 5.625, 18.053], [0.318, 7.696, 14.321], [7.444, 8.112, 13.985], [1.36, 5.609, 16.597], [1.663, 5.184, 19.819], [5.415, 3.712, 18.895], [3.203, 8.254, 12.781], [1.672, 2.574, 18.915], [2.599, 10.091, 15.311], [1.268, 1.269, 14.958], [3.815, 2.712, 17.108], [10.342, 1.576, 13.712], [1.935, 3.857, 15.888], [10.108, 3.297, 13.128], [2.99, 4.933, 17.766], [8.23, 4.071, 15.921], [9.374, 7.52, 17.613], [8.368, 2.309, 16.399], [3.052, 5.902, 15.544], [3.983, 8.545, 11.152], [5.184, 5.125, 16.603], [5.63, 5.888, 14.187], [1.679, 7.256, 13.22], [4.346, 0.331, 15.104], [8.701, 5.902, 16.504], [8.942, 1.39, 14.804]]}, "run_times": ["melt and quench of 2 cells with the learned potential PET-MAD, 64 runs (169 atoms): 2,321 to 8,262 s each on 4 vCPUs (AMD EPYC, Intel Xeon).", "r²SCAN relaxation, 128 runs (169 atoms): 108 to 1,834 s each on 16 vCPUs (AMD EPYC, Intel Xeon).", "HSE06 single point, 4 runs (169 atoms): 456 to 996 s each on 16 vCPUs (AMD EPYC, Intel Xeon)."]}